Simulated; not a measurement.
{"conductor": "Ir (fcc)", "boundary": "Σ3 (112)[1-10] symmetric tilt boundary", "disorientation_deg": 60.0, "guest": "F", "series": ["The resistance that guests add to the Σ3 (112)[1-10] symmetric tilt boundary of Ir (fcc)", "The resistance that F adds to conductors' grain boundaries"], "method": "Landauer transmission at zero bias between two semi-infinite perfect crystals, from plane-wave PAW DFT in our DFT code, in r²SCAN, PBEsol, LAK (the meta-GGA of Lebeda, Aschebrock and Kümmel) and PBEsol+SOC (with spin–orbit coupling), all on one structure. The junction's potential comes from a slab of 62 atoms, with about 15 Å or more of each crystal, k-points that span 38 Å or more, a Gaussian smearing of 0.1 eV and no search for lower electronic states. Each crystal's potential comes from a bulk run of its own. The plane waves fade out smoothly around 570 eV in r²SCAN, 510 eV in PBEsol, 570 eV in LAK and 510 eV in PBEsol+SOC. The conductance per area, G, is averaged over the electrons' energies at 300 K, with the atoms at rest, and is summed over 880 inequivalent k-points in r²SCAN, which the program refined. With G₁ and G₂ the perfect crystals' ballistic conductances, the specific resistance is 1/G − (1/G₁ + 1/G₂)/2, a formula that takes the arriving electrons' directions to be randomised. 1 fΩ m² is 10⁻¹⁵ Ω m². Those sizes and methods are of the cell with 5.52 guests per nm². The clean boundary has the same cutoffs, in its own repeat.", "structure_found_by": "The clean boundary is flat, ordered and at 0 K. 2,336 trials on interatomic potentials, ranked by the learned potential PET-MAD, proposed its forms. r²SCAN relaxed the best in a periodic bicrystal, whose boundaries are about 13 Å apart, and this is the lowest that ended soundly, or the simplest that ties with it. It was then set between two perfect crystals at r²SCAN's lattice, which were held at the offset of that bicrystal's grains, and r²SCAN relaxed the 19 Å between them again, in a slab with about 7 Å or more of each. At 1.38 guests per nm², a learned potential proposed the guest's sites, r²SCAN relaxed 6 of them, and the lowest sound one was taken. Each denser cell starts from that site in a smaller repeat, with no new search, so it needn't be the lowest form at its coverage, and whether it would form wasn't calculated. Every cell was relaxed as a bicrystal with guests at one of its two boundaries, whose grains could part and slide, and then between perfect crystals as the clean one was. The guests are an ordered array, and not a random one. The dilute guest had no moment over 0.1 μB, so no cell has spin.", "tests": "On 15 ordered grain boundaries in 11 conductors, 25 Å of each crystal in the slab changed the resistance by at most 0.5%. Relaxing a region about 10 Å thicker around each of those boundaries changed its resistance by at most 2%. As a second code, SIESTA with TBtrans repeated 200 of our smaller ordered boundaries in PBEsol, on the same structures and by the same formula. Of those, 95 had a guest, and 183 were drawn at random. It gave no result on 2 more. Our DFT code's whole resistance differed from SIESTA's by a median 1.3%, and by at most 20%. In seven null tests, in which the guest was the host's own atom in a shaken supercell, the resistance came within 1.5% of the clean boundary's, and our margin for a real change is twice that. Without the refined run, what the guests add in the main method moved by a median 0.2% of the clean boundary's resistance, and by at most 3%, in 51 cells of 19 cases. A null test at copper's coherent twin was then 3.6% off, so without that run the margin is 7% at a boundary that reflects under a tenth.", "lab_check": "We found no usable measurement of what a known amount of an impurity adds to a boundary's resistance. On elemental metals' clean boundaries this method missed its lab check, as in earlier studies, since real polycrystals resisted up to several times as much.", "the_dilute_site": {"about": "In r²SCAN, PBEsol and RPBE, on r²SCAN's structures, scaled to each method's lattice, at a fixed length and at 0 K. A negative energy favours the boundary over the guest's lowest site in the bulk. In 20 tests, twice the area moved such an energy by about 0.04 eV on average (3 to 6% of the mean size), and by 0.2 eV at most. The lab check above isn't of these energies.", "sort": "in place of Ir", "distance_from_the_boundary's_plane_A": 1.14, "segregation_energy_eV": {"r²SCAN": -1.45, "PBEsol": -1.34, "RPBE": -1.31}}, "by_coverage": [{"guests_per_nm2": 1.38, "guests'_spacing_along_their_rows_and_between_those_A": [8.6, 8.4], "doubts": ["Some of these results are doubtful; see the notes after them."], "results": {"r²SCAN": {"specific_resistance_fOhm_m2": 0.64, "conductance_per_fOhm_m2": 0.8755, "perfect_crystal's_ballistic_conductance_per_fOhm_m2": 1.99, "percent_of_channels_reflected": 56.1, "program's_estimate_of_the_k_sum's_error_in_the_conductance_percent": 0.9}, "PBEsol": {"specific_resistance_fOhm_m2": 0.626, "conductance_per_fOhm_m2": 0.8906, "perfect_crystal's_ballistic_conductance_per_fOhm_m2": 2.01, "percent_of_channels_reflected": 55.7, "program's_estimate_of_the_k_sum's_error_in_the_conductance_percent": 0.8}, "LAK": {"specific_resistance_fOhm_m2": 0.675, "conductance_per_fOhm_m2": 0.8439, "perfect_crystal's_ballistic_conductance_per_fOhm_m2": 1.96, "percent_of_channels_reflected": 56.9, "program's_estimate_of_the_k_sum's_error_in_the_conductance_percent": 0.9}, "PBEsol+SOC": {"specific_resistance_fOhm_m2": 0.658, "conductance_per_fOhm_m2": 0.8447, "perfect_crystal's_ballistic_conductance_per_fOhm_m2": 1.9, "percent_of_channels_reflected": 55.5, "program's_estimate_of_the_k_sum's_error_in_the_conductance_percent": 0.9}}, "clean_boundary's_specific_resistance_fOhm_m2": {"r²SCAN": 0.575, "PBEsol": 0.563, "LAK": 0.603, "PBEsol+SOC": 0.602}, "added_resistance_fOhm_m2": {"r²SCAN": 0.066, "PBEsol": 0.063, "LAK": 0.071, "PBEsol+SOC": 0.056}, "added_as_percent_of_the_clean": {"r²SCAN": 11, "PBEsol": 11, "LAK": 12, "PBEsol+SOC": 9}, "agreement": "All 4 methods with a value have it raise the resistance, by 9% to 12%.", "in_r²SCAN": {"guest's_neighbours_within_1.25_times_its_shortest_bonds_A": {"Ir": [2.1, 2.16]}, "widening_over_the_clean_boundary_A": -0.01, "grains'_slide_from_the_start_A": 0.0, "largest_change_in_a_distance_under_3.5_A_from_the_start_A": 0.01, "guest's_Bader_charge_e": -0.64}, "notes_on_the_results": {"doubts": ["In r²SCAN and PBEsol and LAK and PBEsol+SOC this cell or the clean one lacks the second, refined self-consistent run, so their difference is less sure."]}}, {"guests_per_nm2": 2.76, "guests'_spacing_along_their_rows_and_between_those_A": [5.4, 6.7], "doubts": ["Some of these results are doubtful; see the notes after them."], "results": {"r²SCAN": {"specific_resistance_fOhm_m2": 0.712, "conductance_per_fOhm_m2": 0.8247, "perfect_crystal's_ballistic_conductance_per_fOhm_m2": 2.0, "percent_of_channels_reflected": 58.7, "program's_estimate_of_the_k_sum's_error_in_the_conductance_percent": 0.9}, "PBEsol": {"specific_resistance_fOhm_m2": 0.695, "conductance_per_fOhm_m2": 0.8386, "perfect_crystal's_ballistic_conductance_per_fOhm_m2": 2.01, "percent_of_channels_reflected": 58.3, "program's_estimate_of_the_k_sum's_error_in_the_conductance_percent": 0.8}, "LAK": {"specific_resistance_fOhm_m2": 0.749, "conductance_per_fOhm_m2": 0.795, "perfect_crystal's_ballistic_conductance_per_fOhm_m2": 1.97, "percent_of_channels_reflected": 59.5, "program's_estimate_of_the_k_sum's_error_in_the_conductance_percent": 0.8}, "PBEsol+SOC": {"specific_resistance_fOhm_m2": 0.724, "conductance_per_fOhm_m2": 0.7996, "perfect_crystal's_ballistic_conductance_per_fOhm_m2": 1.9, "percent_of_channels_reflected": 57.9, "program's_estimate_of_the_k_sum's_error_in_the_conductance_percent": 0.8}}, "clean_boundary's_specific_resistance_fOhm_m2": {"r²SCAN": 0.575, "PBEsol": 0.563, "LAK": 0.603, "PBEsol+SOC": 0.602}, "added_resistance_fOhm_m2": {"r²SCAN": 0.137, "PBEsol": 0.133, "LAK": 0.146, "PBEsol+SOC": 0.123}, "added_as_percent_of_the_clean": {"r²SCAN": 24, "PBEsol": 24, "LAK": 24, "PBEsol+SOC": 20}, "agreement": "All 4 methods with a value have it raise the resistance, by 20% to 24%.", "in_r²SCAN": {"guest's_neighbours_within_1.25_times_its_shortest_bonds_A": {"Ir": [2.09, 2.14]}, "widening_over_the_clean_boundary_A": -0.02, "grains'_slide_from_the_start_A": 0.02, "largest_change_in_a_distance_under_3.5_A_from_the_start_A": 0.1, "guest's_Bader_charge_e": -0.64}, "notes_on_the_results": {"doubts": ["In r²SCAN and PBEsol and LAK and PBEsol+SOC this cell or the clean one lacks the second, refined self-consistent run, so their difference is less sure."]}}, {"guests_per_nm2": 5.52, "guests'_spacing_along_their_rows_and_between_those_A": [2.7, 6.7], "doubts": ["Some of these results are doubtful; see the notes after them."], "results": {"r²SCAN": {"specific_resistance_fOhm_m2": 0.799, "conductance_per_fOhm_m2": 0.7699, "perfect_crystal's_ballistic_conductance_per_fOhm_m2": 2.0, "percent_of_channels_reflected": 61.5, "program's_estimate_of_the_k_sum's_error_in_the_conductance_percent": 0.8}, "PBEsol": {"specific_resistance_fOhm_m2": 0.766, "conductance_per_fOhm_m2": 0.7924, "perfect_crystal's_ballistic_conductance_per_fOhm_m2": 2.01, "percent_of_channels_reflected": 60.7, "program's_estimate_of_the_k_sum's_error_in_the_conductance_percent": 0.8}, "LAK": {"specific_resistance_fOhm_m2": 0.845, "conductance_per_fOhm_m2": 0.7394, "perfect_crystal's_ballistic_conductance_per_fOhm_m2": 1.97, "percent_of_channels_reflected": 62.4, "program's_estimate_of_the_k_sum's_error_in_the_conductance_percent": 0.8}, "PBEsol+SOC": {"specific_resistance_fOhm_m2": 0.81, "conductance_per_fOhm_m2": 0.7485, "perfect_crystal's_ballistic_conductance_per_fOhm_m2": 1.9, "percent_of_channels_reflected": 60.6, "program's_estimate_of_the_k_sum's_error_in_the_conductance_percent": 0.8}}, "clean_boundary's_specific_resistance_fOhm_m2": {"r²SCAN": 0.575, "PBEsol": 0.563, "LAK": 0.603, "PBEsol+SOC": 0.602}, "added_resistance_fOhm_m2": {"r²SCAN": 0.224, "PBEsol": 0.203, "LAK": 0.241, "PBEsol+SOC": 0.208}, "added_as_percent_of_the_clean": {"r²SCAN": 39, "PBEsol": 36, "LAK": 40, "PBEsol+SOC": 35}, "agreement": "All 4 methods with a value have it raise the resistance, by 35% to 40%.", "in_r²SCAN": {"guest's_neighbours_within_1.25_times_its_shortest_bonds_A": {"Ir": [2.12, 2.16]}, "widening_over_the_clean_boundary_A": -0.03, "grains'_slide_from_the_start_A": 0.03, "largest_change_in_a_distance_under_3.5_A_from_the_start_A": 0.16, "guest's_Bader_charge_e": -0.63}, "notes_on_the_results": {"doubts": ["In r²SCAN and PBEsol and LAK and PBEsol+SOC this cell or the clean one lacks the second, refined self-consistent run, so their difference is less sure."]}}], "the_boundary": {"about": "In r²SCAN, for the clean boundary in the periodic bicrystal. A bond joins atoms within 3.28 Å. An atom is disturbed if its neighbours lie, as a root mean square, over a tenth of the shortest bond from their places in either grain.", "lattice_constants_A": [3.845, 3.845, 3.845], "energy_J_m2": 0.97, "excess_volume_A3_per_A2": 0.23, "repeat's_area_A2": 18.1, "the_boundary's_plane_is": "a glide plane", "disturbed_atoms_per_nm2": 33.1, "net_bonds_missing_per_nm2": 22.1, "shortest_distances_A": {"bicrystal": {"Ir–Ir": 2.62}, "bulk": {"Ir–Ir": 2.72}}}, "structure_at_5.52_guests_per_nm2": {"guest's_place_among_the_atoms_between_counted_from_0": 10, "repeat_in_the_plane_A": [[2.7188, 0.0, 0.0], [0.0, 6.6597, 0.0]], "lower_crystal": {"fills_the_heights_below_A": 3.254, "vectors_A": [[-2.7188, 0.0, 0.0], [0.0, -6.6597, 0.0], [1.3594, -2.2199, 0.7849]], "atoms_A": [["Ir", 2.037, 3.893, 6.786]]}, "atoms_between_A": [["Ir", 2.037, 6.108, 3.675], ["Ir", 0.678, 3.886, 4.423], ["Ir", 2.037, 1.673, 5.2], ["Ir", 0.678, 6.119, 6.024], ["Ir", 2.037, 3.895, 6.774], ["Ir", 0.678, 1.66, 7.565], ["Ir", 2.037, 6.115, 8.373], ["Ir", 0.678, 3.954, 9.127], ["Ir", 2.037, 1.706, 9.845], ["Ir", 2.037, 3.81, 11.436], ["F", 0.678, 6.291, 11.577], ["Ir", 0.678, 1.673, 12.143], ["Ir", 0.677, 4.999, 13.305], ["Ir", 2.037, 0.557, 14.146], ["Ir", 0.677, 2.785, 14.746], ["Ir", 2.037, 4.971, 15.625], ["Ir", 0.677, 0.535, 16.452], ["Ir", 2.037, 2.758, 17.156], ["Ir", 0.677, 4.966, 17.978], ["Ir", 2.037, 0.527, 18.771], ["Ir", 0.677, 2.752, 19.513], ["Ir", 2.037, 4.97, 20.333], ["Ir", 0.677, 0.531, 21.121], ["Ir", 2.037, 2.75, 21.88]], "upper_crystal": {"fills_the_heights_above_A": 22.29, "vectors_A": [[2.7188, 0.0, 0.0], [0.0, 6.6597, 0.0], [-1.3594, 2.2199, 0.7849]], "atoms_A": [["Ir", 2.036, 0.535, 18.758]]}}, "run_times": ["r²SCAN relaxation between two leads, in our DFT code, 2 runs (42 atoms): 56 to 163 s each on 16 vCPUs (AMD EPYC, Intel Xeon 6975P-C).", "r²SCAN relaxation of a bicrystal and its third vector, in our DFT code, 2 runs (128 atoms): 101 to 381 s each on 32 vCPUs (AMD EPYC 9755).", "r²SCAN relaxation between two leads, in our DFT code, 2 runs (84 to 168 atoms): 340 to 1,313 s each on 32 vCPUs (AMD EPYC 9755).", "r²SCAN transmission in our DFT code, in which at least one calculation stopped for want of memory: 1,493 s on 32 vCPUs (Intel Xeon).", "r²SCAN transmission in our DFT code (248 atoms): 342 s on one H100.", "PBEsol transmission in our DFT code, in which at least one calculation stopped for want of memory (248 atoms): 1,128 s on 32 vCPUs (Intel Xeon).", "PBEsol transmission in our DFT code (248 atoms): 298 s on one H100.", "LAK transmission in our DFT code, in which at least one calculation stopped for want of memory (248 atoms): 795 s on 32 vCPUs (AMD EPYC).", "LAK transmission in our DFT code (248 atoms): 369 s on one H100.", "transmission in our DFT code, with no result as it ran out of memory: 157 s on one H100.", "PBEsol+SOC transmission in our DFT code, in which at least one calculation stopped for want of memory: 3 s on 32 vCPUs (AMD EPYC).", "PBEsol+SOC transmission in our DFT code, 2 runs (124 to 248 atoms): 473 to 4,207 s each on one H100.", "r²SCAN transmission in our DFT code, 2 runs (62 atoms): 892 to 2,025 s each on 16 vCPUs (AMD EPYC 9755, Intel Xeon Platinum 8488C).", "PBEsol transmission in our DFT code, 2 runs (62 atoms): 901 to 1,108 s each on 16 vCPUs (Intel Xeon 6975P-C, Intel Xeon Platinum 8488C).", "LAK transmission in our DFT code, 2 runs (62 atoms): 877 to 1,313 s each on 16 vCPUs (Intel Xeon 6975P-C, Intel Xeon Platinum 8488C).", "PBEsol+SOC transmission in our DFT code, 2 runs (62 atoms): 2,445 to 3,036 s each on 32 vCPUs (AMD EPYC, Intel Xeon).", "r²SCAN relaxation of a bicrystal and its third vector, in our DFT code, 4 runs (32 to 64 atoms): 42 to 277 s each on 16 vCPUs (AMD EPYC 9755, Intel Xeon 6975P-C).", "r²SCAN transmission in our DFT code (124 atoms): 2,569 s on 32 vCPUs (Intel Xeon).", "PBEsol transmission in our DFT code (124 atoms): 1,032 s on 32 vCPUs (AMD EPYC).", "LAK transmission in our DFT code (124 atoms): 1,587 s on 32 vCPUs (AMD EPYC)."]}